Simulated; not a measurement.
{"defect": "a dangling bond on Si, backed by three O", "passivant": "As in place of the Si", "place": "3.2 Å into the amorphous SiO₂ from interface 2, strained Si₀.₅Ge₀.₅(001) under SiO₂", "stack": "SiO₂ on strained Si₀.₅Ge₀.₅(001)", "series": ["one dangling bond's passivants (at H113, a dangling bond on Si, backed by three O) in a stack of SiO₂ on strained Si₀.₅Ge₀.₅(001), by the passivant", "As in place of the Si on the dangling bonds in a stack of SiO₂ on strained Si₀.₅Ge₀.₅(001)", "As in place of the X (X is the site's own atom), at the dangling bond that H113 leaves in a stack of SiO₂ on Si(001) (model 3), and in stacks of the same bonding, by the channel's share of Ge"], "model": "The clean cell has 208 atoms and is 10.9 × 10.9 Å in the plane. It repeats 18 Å of Si₀.₅Ge₀.₅ and 12 Å of amorphous SiO₂, with no vacuum. In the plane the Si₀.₅Ge₀.₅ has r²SCAN's lattice constant of Si (a = 5.444 Å). The alloy is ordered, but its atoms that bond to the film's anions are all Si, and so are those that bear H. Its band edges are those of a 16-atom cell, which in r²SCAN lay within 0.06 eV (about 10% of the gap) of the mean of six random 64-atom ones. The film is one small, fully bonded network of about 2.2 g/cm³, which stands in for the glass. The channel's atoms with one, two and three bonds to O number 2, 5 and 2 at interface 1, and 2, 5 and 0 at interface 2. The cell has the bonds of a model of SiO₂ on Si(001). That is one of 48 networks that were annealed by switching bonds under a model of springs, with six H atoms on chosen sorts of site. The learned potential PET-MAD relaxed the lowest, and r²SCAN chose among eight for a low energy, a clean gap, a small field in the channel and a usual density. The cell was aged until 47 anneals and pushes with PET-MAD proposed nothing that r²SCAN put 0.01 eV lower. r²SCAN then relaxed its atoms and its period. A real interface has many local structures, and this is only one. The disorder of so small a cell leaves a built-in field of about 0.5 V/nm in the film, in HSE06, which shifts its levels with depth.", "method": "Plane-wave PAW DFT in our DFT code, with waves that fade out about a cutoff of 510 eV and end at 561, the one k-point (¼, ¼, ¼) and 0.01 eV of Gaussian smearing. The meta-GGA r²SCAN and the screened hybrid HSE06 each relaxed all the atoms, at a fixed lattice. The learned potential PET-MAD, which knows no charge, relaxed 22 starts of the bare defect and 13 with the passivant, and proposed their forms. Rough neutral single points, and then the relaxed states' orbitals, suggested which charges could be stable with the Fermi level between about -1.6 and 2.5 eV on HSE06's scale below. No charge past ±4 was tried, nor past ±2 in a cell that differs from the clean one only by an O atom or an added H. r²SCAN relaxed the likeliest forms, and any that were built by rule, with the charge +1, 0 or −1 when bare and 0 or −2 with the passivant. HSE06 relaxed the lowest of them, and further starts. Each charge's lowest state was then solved again with a free spin and a search for lower electronic states. A charge counts only if it stays at the defect, and its periodic images are removed by this study's own solution of Komsa and Pasquarello's model for layered dielectrics. The single points are only of the charges that HSE06 holds. So small a cell can't show a shallow level. A layer's band edges are calculated apart, in the same functional on a k-mesh, and lined up by the potential at its inner atoms. They are the bulk material's, and lack a thin layer's confinement, though a monolayer's are those of the lone sheet. A crystal's have r²SCAN's shift from spin–orbit coupling, which nothing else has, and a glass's lie in the tails of its bands. No energy has vibrations or temperature.", "known_errors": "Against 10 measured activation energies of H₂'s reaction with dangling bonds and of the H's loss, with zero-point terms, HSE06 was 0.35 eV off on average (16% of their size). That missed our marks, but beat predicting no change between like cases. The others' mean misses were: HISS 0.36 eV (17%), r²SCAN 0.39 eV (18%). At the Si and Ge of a channel, its barriers counted from H₂ in the gas were on average 0.33 eV too low (21%), and its energies to free an H atom 0.48 eV too high (18%). Some of the measured barriers count from H₂ dissolved in the oxide, which could move that first error by 0.1 eV (6%) either way. Those are all in Si, SiGe, SiC or SiO₂, and no other material's, passivant's or step's energy was checked. r²SCAN's anharmonic X–H stretches were on average 2.6% from 12 measured ones, some of them on free surfaces. That failed our check, as it did no better between like cases than predicting no change. Against 10 measured levels of dangling bonds at Si and SiC under SiO₂, HSE06 was 0.58 eV off on average (28% of the gap). That failed our check, as it did no better between like cases than predicting no change. On Si its +1/0 levels were on average 0.31 eV too low (28%), and its 0/−1 levels 0.13 eV too high (12%). On SiC those of a C adatom over a second-layer C, which may not be the measured centre, were 2.01 eV too high (62%). Against 46 measured levels of main-group defects in bulk crystals, placed in the middle of such stacks' channels, HSE06 gave a value for 43, and was 0.13 eV off on average (7% of the gap). That missed our marks, but beat predicting no change between like cases. Against 24 measured levels of transition metals placed likewise, HSE06 was 0.18 eV off on average (13% of the gap). That passed our check. Against 9 measured levels in insulators, which are less surely assigned, HSE06 gave a value for 7, and was 0.54 eV off on average (8% of the insulator's calculated gap), mostly too low. That missed our marks, but beat predicting no change between like cases. Against 36 measured valence offsets at insulators, HSE06 was 0.73 eV off on average (36% of their size), mostly too low. That missed our marks, but beat predicting no change between like cases. HSE06's isotropic hyperfine couplings were a median of 22% from 9 measured ones. That missed our marks, but beat predicting no change between like cases. This stack's HSE06 barrier for electrons from Si₀.₅Ge₀.₅ into amorphous SiO₂, as a mean over its interfaces, is 0.70 eV (23%) under one laboratory's measurement. A 4×4 k-mesh moved r²SCAN's formation energies of seven defects by up to 0.03 eV (about 1%) in a stack on Si that is 12 Å wide, and a Si vacancy's by 0.18 eV (about 5%) in one of 11 Å. The search for forms had one round unless the method says two, and it can miss a lower one, above all in a glass. After one round, a harder search put some charge over 0.1 eV lower in r²SCAN in 18 of 70 random defects, by 0.55 eV on average (19% of those formation energies) and up to 1.3. After two, a third round did so in 8 of 50 others, by 0.47 eV on average (23% of those formation energies) and up to 1.0. A state with fewer than two unpaired electrons had our DFT code's light search for lower electronic states, and its standard one lowered none of 180 such states. In 139 defects, VASP's r²SCAN levels on the same structures differed by 0.02 eV on average (0.8% of the first layer's HSE06 gap). In 73 cases drawn at random, a wider search from another seed found a passivated form over 0.1 eV lower in r²SCAN for 21, by up to 3.44 eV (74% of its binding energy). In 69 cases, VASP's r²SCAN binding energy on the same structures differed by 0.03 eV on average (0.5%).", "notes": ["Bare: The defect may have further levels in its own layer's wider gap, since a charge whose orbital lies in the bands of Si₀.₅Ge₀.₅ can't be kept on it here.", "Bare: At a level outside the gap of Si₀.₅Ge₀.₅, one of the two charges would in time give its carrier to those bands. It stays at the defect here, since this thin cell's gap is wider or its own atoms hold it.", "With the passivant: Other charges were tried only in r²SCAN, which gave none that HSE06 took up. This cell can't show a shallow level.", "With the passivant: The defect may have further levels in its own layer's wider gap, since a charge whose orbital lies in the bands of Si₀.₅Ge₀.₅ can't be kept on it here."], "conventions": "Edges, levels and orbitals count from each functional's own valence edge of Si₀.₅Ge₀.₅, where that layer comes nearest to the bare defect. A built-in field makes that edge vary with depth, which moves any energy that changes the charge. A binding energy is what it takes to remove the passivant, and a reaction energy is negative where passivation gives energy off. A solid element has its r²SCAN structure, with rVV10 for As, a dense k-mesh, and no spin unless it's Cr, Mn, Fe, Co or Ni. An energy at an edge or at mid-gap has the Fermi level there in Si₀.₅Ge₀.₅, and each defect in its lowest held charge. Atoms keep their numbers in the clean stack, added ones follow those, and z runs across the layers. Each near atom is at its periodic image nearest the defect, so a bond may cross the cell's edge. An IAO charge is an atom's charge in our DFT code's intrinsic atomic orbitals.", "band_edges_eV": {"HSE06": {"Si₀.₅Ge₀.₅": {"valence": 0.0, "conduction": 0.74}, "amorphous SiO₂": {"valence": -4.48, "conduction": 2.99}}, "HISS": {"Si₀.₅Ge₀.₅": {"valence": 0.0, "conduction": 0.98}, "amorphous SiO₂": {"valence": -5.02, "conduction": 3.53}}, "TASK": {"Si₀.₅Ge₀.₅": {"valence": 0.0, "conduction": 0.72}, "amorphous SiO₂": {"valence": -4.24, "conduction": 4.25}}, "r²SCAN": {"Si₀.₅Ge₀.₅": {"valence": 0.0, "conduction": 0.42}, "amorphous SiO₂": {"valence": -3.85, "conduction": 2.51}}, "G₀W₀ from HSE06, in the bulk crystal, on HSE06's scale, with no like correction to the defect's levels": {"known_error": "G₀W₀'s edges aren't shown to be better than the hybrids'. It has no vertex terms or vibrations, its gap of Si is 1.41 eV, or 26% over the 1.12 measured at room temperature, and a start from r²SCAN made seven crystals' gaps 6 to 15% narrower.", "Si₀.₅Ge₀.₅": {"valence": -0.55, "conduction": 0.43}}}, "reaction_energy_at_mid-gap_eV": {"exchanging atoms with grey As and Si": {"HSE06": 1.77, "HISS": 1.97, "r²SCAN": 1.96}}, "effect on the gap of Si₀.₅Ge₀.₅": {"bare, it is neutral across the gap; with the passivant, it is neutral across the gap": ["HSE06", "HISS", "r²SCAN"]}, "lowest_held_charges_as_the_Fermi_level_rises_through_that_gap": {"bare": {"HSE06": ["0"], "HISS": ["0"], "TASK": ["0"], "r²SCAN": ["0"]}, "passivated": {"HSE06": ["0"], "HISS": ["0"], "r²SCAN": ["0"]}}, "charge_transition_levels_eV": {"bare": {"+1/0": {"HSE06": -0.44, "HISS": -0.28, "TASK": -0.66, "r²SCAN": -0.76}, "0/−1": {"HSE06": 0.96, "HISS": 1.35, "TASK": 1.12, "r²SCAN": 0.74}}, "passivated": "No deep level was found."}, "agreement_of_the_functionals": {"all_give_the_reaction_with_the_elements_one_sign": true, "all_give_one_effect_on_the_gap": true}, "bare_at_mid-gap_in_HSE06": [{"charge": "0", "net_spin_moment_mu_B": 1, "atoms": [{"atom": "Si112", "bonds_angstrom": {"O195": 1.63, "O199": 1.636, "O151": 1.637}, "bond_angles_degrees": [106.3, 109.7, 111.7], "iao_charge": 1.4, "iao_charge_in_the_clean_stack": 1.59}], "largest_move_of_a_host_atom_angstrom": {"within 5 Å": 1.03, "beyond": 0.07}, "hirshfeld_spins": {"Si112": 0.63}, "hyperfine_couplings_MHz": [{"atom": "Si112", "isotope": "Si-29", "isotropic": -1135.4, "principal_values": [-1249.5, -1078.5, -1078.2]}, {"atom": "O151", "isotope": "O-17", "isotropic": -72.7, "principal_values": [-92.8, -63.1, -62.2]}, {"atom": "O199", "isotope": "O-17", "isotropic": -67.7, "principal_values": [-91.0, -56.7, -55.4]}, {"atom": "O195", "isotope": "O-17", "isotropic": -53.9, "principal_values": [-80.0, -41.4, -40.3]}], "localised_orbitals": [{"eV": -1.24, "spin": "up", "filling": 1.0, "share_on_the_near_atoms": 0.64, "largest_shares": {"Si112": 0.37, "O195": 0.07, "O199": 0.06}}], "included_correction_for_periodic_images_eV": 0.0}], "passivated_in_HSE06": [{"charge": "0", "net_spin_moment_mu_B": 0, "atoms": [{"atom": "As209", "bonds_angstrom": {"O195": 1.759, "O199": 1.768, "O151": 1.791}, "bond_angles_degrees": [93.6, 97.0, 99.1], "iao_charge": 1.35}], "new_bonds_angstrom": {"O151–As209": 1.79, "O195–As209": 1.76, "O199–As209": 1.77}, "largest_move_of_a_host_atom_angstrom": {"within 5 Å": 0.11, "beyond": 0.03}, "included_correction_for_periodic_images_eV": 0.0, "near_atoms_angstrom": {"As209": [0.0, 0.0, 0.0], "O195": [-0.89, -1.14, -1.0], "O199": [-1.23, 0.2, 1.25], "O151": [0.99, -1.28, 0.77], "Si130": [2.28, -2.01, 0.13], "Si121": [-1.61, -1.62, -2.35], "Si129": [-2.14, 1.07, 2.27], "O143": [3.17, -0.84, -0.58], "O164": [1.8, -3.1, -0.97], "O145": [-1.47, -0.51, -3.51], "O189": [-2.8, 2.39, 1.57], "O178": [0.88, 3.83, 1.04], "O154": [-1.29, 1.54, 3.56], "O162": [-1.49, 3.88, -0.12], "O161": [2.84, 0.54, 3.05], "O176": [-3.15, -1.9, -2.05], "O147": [-0.97, -3.0, -2.9]}}], "charges_tried_and_not_held_with_the_passivant": {"r²SCAN": {"−2": "an electron lay in the stack's own empty states, wholly or in part"}}, "run_times": ["r²SCAN relaxation in our DFT code, 9 runs (207 to 208 atoms): 57 to 346 s each on 16 vCPUs (AMD EPYC, Intel Xeon).", "search of the defect's forms with the learned potential PET-MAD, 2 runs (207 atoms): 120 to 403 s each on 16 vCPUs (AMD EPYC, Intel Xeon).", "r²SCAN single point with a search for lower states in our DFT code, 4 runs (207 to 208 atoms): 107 to 174 s each on 16 vCPUs (AMD EPYC, Intel Xeon).", "r²SCAN rough single points on the proposed forms in our DFT code, 4 runs (207 atoms): 31 to 121 s each on 16 vCPUs (AMD EPYC, Intel Xeon 6975P-C).", "HSE06 relaxation in our DFT code (208 atoms): 292 s on 16 vCPUs (AMD EPYC).", "HSE06 single point with a search for lower states in our DFT code, 4 runs (207 to 208 atoms): 31 to 37 s each on one H200.", "HSE06 relaxation in our DFT code, 3 runs (207 atoms): 14 to 21 s each on one H200.", "HISS single point with a search for lower states in our DFT code, 3 runs (207 atoms): 53 to 61 s each on one H200.", "HISS single point with a search for lower states in our DFT code, 2 runs (207 to 208 atoms): 49 to 64 s each on one H100.", "TASK single point with a search for lower states in our DFT code, 4 runs (207 to 208 atoms): 99 to 246 s each on 16 vCPUs (AMD EPYC, Intel Xeon).", "r²SCAN relaxation in our DFT code, 2 runs (207 atoms): 14 to 15 s each on one H100.", "r²SCAN single point with a search for lower states in our DFT code (207 atoms): 12 s on one H100.", "HSE06 relaxation in our DFT code (207 atoms): 16 s on one H100.", "HSE06 single point with a search for lower states in our DFT code (207 atoms): 36 s on one H100."]}